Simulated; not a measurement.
{"formula": "Zr2TiNi4Sb4", "space_group": "I-42m", "property": "band gap under pressure", "method": {"name": "r²SCAN, from cells of slightly less and more volume with the shape and atoms relaxed, at 0 K", "program": "dft", "known_error": "In our tests of r²SCAN on nine mostly stiff crystals without moments, the gap's dE/d ln V was on average 1.0 eV from the measured one and its dE/dP 7 meV per GPa, though a soft crystal's error per GPa can be many times that."}, "notes": ["The slopes leave out spin–orbit coupling, which can change them."], "caution": "Some of these results are doubtful; see the notes after them.", "structure": {"cell": {"a": 6.006, "c": 11.909}, "sites": [["Zr", "4d", 0, 0.5, 0.25], ["Ti", "2a", 0, 0, 0], ["Ni", "8i", 0.234, 0.234, 0.1254], ["Sb", "4c", 0, 0.5, 0], ["Sb", "4e", 0, 0, 0.2633]], "relaxed_in": "r²SCAN", "starting_structure": "a calculated one from the Open Quantum Materials Database"}, "values": {"gap_slope_with_pressure_meV_per_GPa": -1.1, "gap_slope_with_log_volume_eV": 0.13, "least_direct_gap_slope_with_log_volume_eV": -1.03, "hydrostatic_bulk_modulus_GPa": 119}, "ground_state": {"method": "r²SCAN", "program": "dft", "energy_above_hull_meV_per_atom": 13, "band_gap_eV": 0.65, "band_gap_with_spin_orbit_eV": 0.63, "magnetic_order": "none"}, "notes_on_the_results": {"notes": ["With 2% less and more volume (steps of 0.02 in ln V), and the shape and atoms relaxed, the pressure changes by +2.49 and −2.27 GPa, which is a bulk modulus of 119 GPa. Each 1% of volume changes a by 0.33% and c by 0.33%.", "The r²SCAN gap changes by −4 meV when squeezed and by +2 meV when stretched, so dE/d ln V is 0.13 eV and dE/dP is −1.1 meV per GPa.", "The least direct gap changes by +21 meV when squeezed and by −20 meV when stretched, so its dE/d ln V is −1.03 eV and its dE/dP is 8.6 meV per GPa.", "A slope of under 1 eV in the volume is within the method's error, so even its sign is unsure.", "The remaining notes are on the crystal's structure and ground state.", "Without spin–orbit coupling, a narrow gap in r²SCAN of a compound of Sb, Te, Hg or Tl can be too wide as well as too narrow."]}, "run_times": {"this_property": ["r²SCAN relaxation in a fixed cell, 5 runs (11 atoms, 200 k-points): from 13 s (2 steps) to 24 s (4 steps) on 16 vCPUs (AMD EPYC), summing to 85 s.", "r²SCAN single point with band energies, 3 runs (11 atoms, bands at 39 k-points): from 29 s (147 k-points) to 31 s (5×5×5 k-mesh) on 4 vCPUs (AMD EPYC), summing to 89 s.", "Together these used 29 vCPU-minutes."]}}